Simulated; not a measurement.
{"formula": "K2CaV2O7", "space_group": "P-1", "property": "spin–orbit splittings at the band edges", "method": {"name": "r²SCAN with spin–orbit coupling", "program": "dft", "known_error": "In our tests on 11 semiconductors with no atom heavier than tellurium, r²SCAN's split-off energies were typically 5% under the measured ones (in Carrier and Wei, arXiv:cond-mat/0403409), while its gaps are usually too narrow, and its spin splittings have had only one test against measurement (Sakano et al., arXiv:1205.3005)."}, "notes": ["The bands, and so the gap, were made self-consistent with spin–orbit coupling, with no atom moved.", "The crystal has an inversion, which with time reversal keeps every level twofold, so no band's spins are split.", "Coordinates of k are in the reciprocal axes of the conventional cell.", "The remaining notes are on the crystal's structure and ground state.", "In a chromate or an alkali metal's vanadate, the gap in r²SCAN can be too wide, as four were by 15 to 23% in our tests."], "structure": {"cell": {"a": 5.799, "b": 7.148, "c": 10.433, "alpha": 99.64, "beta": 105.84, "gamma": 106.34}, "sites": [["K", "2i", 0.0775, 0.2225, 0.448], ["K", "2i", 0.3701, 0.109, 0.2112], ["Ca", "2i", 0.2792, 0.2718, 0.858], ["V", "2i", 0.1253, 0.7172, 0.8966], ["V", "2i", 0.2985, 0.7003, 0.3602], ["O", "2i", 0.0248, 0.7535, 0.0309], ["O", "2i", 0.0984, 0.8343, 0.3336], ["O", "2i", 0.1356, 0.442, 0.2535], ["O", "2i", 0.2211, 0.9373, 0.8557], ["O", "2i", 0.3724, 0.6859, 0.5232], ["O", "2i", 0.3732, 0.6266, 0.9287], ["O", "2i", 0.4379, 0.1969, 0.679]], "relaxed_in": "r²SCAN", "starting_structure": "a calculated one from the Materials Cloud three-dimensional crystals database, as copied in the data set Massive Atomic Diversity"}, "values": {"r²SCAN_gap_without_the_coupling_eV": 3.8, "r²SCAN_gap_with_the_coupling_eV": 3.79, "valence_top_at": "zone-boundary point k = (0, 0.5, −0.5)", "conduction_bottom_at": "near k = (0.31, 0.21, −0.12)", "valence_spin_splitting_meV": 0, "valence_spin_splitting_coefficient_α_eV_Å": 0, "conduction_spin_splitting_meV": 0, "conduction_spin_splitting_coefficient_α_eV_Å": 0}, "ground_state": {"method": "r²SCAN", "program": "dft", "energy_above_hull_meV_per_atom": 0, "magnetic_order": "none"}, "notes_on_the_results": {"notes": ["Without the coupling, neither edge is a threefold level that lies clear of the other bands, so no split-off energy is given."]}, "run_times": {"this_property": ["r²SCAN+SOC single point with band energies (24 atoms, 24 k-points, with a search for the band edges over many further k-points): 28 s on 16 vCPUs (AMD EPYC)."]}}